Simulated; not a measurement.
{"molecule": "ReCl3", "what": "How rhenium trichloride ionises, takes up an electron and breaks into ions, in the gas", "formula": "Cl3Re", "about": "Each species is calculated as one molecule in vacuum, in its lowest form found. Molecules are chosen to fill series, and some have never been made.", "series": ["The ions of MCl3, in the gas", "The ions of ReX3, in the gas", "The ions of ReOₙCl3, in the gas", "The ions of ReClₙ, in the gas", "Ions by the loss of Cl from MCl3, in the gas", "Ions by the loss of X from ReX3, in the gas", "Ions by the loss of Cl from ReOₙCl3, in the gas", "Ions by the loss of Cl from ReClₙ, in the gas"], "method": {"program": "PySCF 2.15.1, with density fitting. Our own code converges most of its orbitals, by direct minimisation, moves the atoms, and does some of its sums in a faster order.", "structures": "Relaxed in ωB97X-D3(BJ) and def2-TZVP (def2-SVP on C and H past 12 atoms), with core potentials beyond Kr, and with diffuse s and p functions for an anion. Differences of its forces gave the harmonic vibrations. Hirshfeld's charges and spins rest on spherical, spin-restricted Hartree–Fock atoms in their ground configurations, with fractional fillings.", "search": "A neutral's shapes, conformers and spins were searched with the learned potential OrbMol-v2, and then with DFT. Each ion was relaxed in its likely spins, first in def2-SVP, from the neutral's structure, from forms that the potential proposed and, with up to 8 atoms, from stretched and bent ones. It's the lowest form that any start reached, even if its bonds changed. Other isomers weren't searched for, and may lie lower.", "energies": "Differences of single points on those structures, with all electrons and scalar relativity (X2C), in x2c-TZVPPall with diffuse s, p and d functions (on H, x2c-TZVPall with a diffuse s). Each electronic state is the lowest found in ωB97X-D3(BJ), and the other methods start from it. Open shells are unrestricted, and so is a singlet where that was found to lower it. The main method is ωB97M-V, whose VV10 term is added after convergence, and B2GP-PLYP is a double hybrid. Each species has the spin that is lowest in ωB97M-V, unless all three other functionals put another lower. PBE0, and r²SCAN more so, tend to spread a hole or an extra electron too widely, which makes such ions too stable. An anion counts only if it holds its electron, in ωB97M-V and at its own structure, since the energy of one that doesn't depends on the basis.", "CCSD(T)": "On BHandHLYP's determinant of the same state, in x2c-QZVPPall with diffuse s to f functions (on H, x2c-TZVPPall with diffuse s and p). The empty orbitals are cut to the natural ones with fillings over about 10⁻⁴, and MP2 adds the rest. The valence is correlated, with the outer core of groups 1 to 12 and the filled d shell of groups 13 and 14. It isn't extrapolated to a complete basis.", "shared_terms": "Every method's value includes the same spin–orbit shift, from two-component X2C with Boettger's screening, in a split-valence basis, with 30% exact and 70% non-collinear Slater exchange, whose spin part is scaled where a transition metal's spin would otherwise change. In tests that scaling itself lowered a state by up to 0.14 eV (2% of an ionisation energy), and which states had it isn't recorded. The shift can also miss much of a degenerate level's lowering, which matters most in small radicals of heavy metals. Adiabatic values and thresholds are for 0 K, with the same unscaled zero-point energies. Vertical ones have none. An affinity is positive where the anion lies below the neutral.", "neutrals_whose_search_was_refined_in_PBE0-D3(BJ)_in_dft": ["ReCl3", "ReCl2"]}, "checks_against_measurements": ["On 24 measured vertical ionisation energies of transition metals' compounds (d⁰ and d¹⁰ halides and oxides, metallocenes and two carbonyls), ωB97M-V is off by a mean of 0.22 eV (2.3%), which passes the limit of 5% that was set beforehand, as do its trends. It had no case like this one, so this counts as unchecked.", "On 23 measured adiabatic ionisation energies of transition metals' compounds (small oxides, carbonyls, Cp compounds and three monofluorides), ωB97M-V is off by a mean of 0.22 eV (2.9%), which passes the limit of 5% that was set beforehand, as do its trends. It had no case like this one, so this counts as unchecked.", "On 36 measured adiabatic electron affinities of transition metals' compounds (mostly oxides and carbonyls, with only two halides), ωB97M-V is off by a mean of 0.20 eV (9.8%), which passes the limit of 12% that was set beforehand, as do its trends. It had no case like this one, so this counts as unchecked.", "On 14 measured vertical detachment energies (two thirds of them of metal halides' closed-shell anions), ωB97M-V is off by a mean of 0.13 eV (2.7%), but that is too few to judge. It gave no value for 1 more. Its mean signed error is -2.0%, and its largest is 0.22 eV. Its differences between related molecules are 17% off, and 5 of the 5 that are clearly not zero have the right sign. The other methods' mean errors are PBE0-D3(BJ) 11.1% on 14, r²SCAN-D4 15.0% on 14, B2GP-PLYP-D3(BJ) 5.4% on 14, CCSD(T) 1.2% on 14.", "On 16 measured thresholds of dissociative ionisation (of halomethanes, three hydrides and three carbonyls), ωB97M-V is off by a mean of 0.25 eV (2.1%), which passes the limit of 3% that was set beforehand, as do its trends. It had no case like this one, so this counts as unchecked.", "Vertical affinities and the other thresholds have no check of their own."], "check_of_the_search": "120 of these molecules, of up to 25 atoms, were drawn at random and calculated again from other starts, with twice the search. Of 63 main-group ones, 59 kept their ionisation energies and adiabatic affinity within 0.05 eV (about 0.5% of an ionisation energy), and in 1 a value changed by over 0.2 eV or only one search found the ion. Of 57 with a transition metal, 54 kept their ionisation energies and adiabatic affinity within 0.05 eV (about 0.5% of an ionisation energy), and in none a value changed by over 0.2 eV or only one search found the ion.", "check_in_a_second_code": "Psi4 1.11 repeated ωB97M-V's single points for 56 small molecules drawn at random, from its own first guess and with no search for the electronic state. Of 99 adiabatic ionisation energies and affinities, 88 agree within 0.02 eV (about 0.2% of an ionisation energy, or 1% of an affinity), and 9 differ by over 0.1 eV. In 8 of those Psi4's total energies are the higher, as they would be if it stopped in a higher state. The median difference is 0.3 meV. ", "doubts": ["Some of these results are doubtful; see the notes after them."], "ionisation": {"vertical_ionisation_energy": {"eV": {"ωB97M-V": 8.99, "PBE0-D3(BJ)": 8.85, "r²SCAN-D4": 8.66, "B2GP-PLYP-D3(BJ)": 8.75, "CCSD(T)": 8.87}, "agreement": "They agree on its sign, and span 0.33 eV (4% of ωB97M-V's).", "of_which_eV": {"spin–orbit": 0.02}}, "adiabatic_ionisation_energy": {"eV": {"ωB97M-V": 8.33, "PBE0-D3(BJ)": 8.19, "r²SCAN-D4": 8.04, "B2GP-PLYP-D3(BJ)": 8.13, "CCSD(T)": 8.3}, "agreement": "They agree on its sign, and span 0.29 eV (3% of ωB97M-V's).", "of_which_eV": {"zero-point": 0.02, "spin–orbit": 0.02}}, "the_ion's_relaxation_from_the_neutral's_structure_in_ωB97M-V_eV": -0.67, "the_orbital_that_is_emptied_in_ωB97M-V": {"percent_on": {"Re 5d": 52, "Cl 3p": 41, "Re 6s": 4}, "rms_radius_Å": 1.8, "without_that_electron_it_is_a": "quartet"}}, "attachment": {"vertical_electron_affinity": {"eV": {"ωB97M-V": 2.56, "PBE0-D3(BJ)": 2.35, "r²SCAN-D4": 2.35, "B2GP-PLYP-D3(BJ)": 2.51, "CCSD(T)": 2.51}, "agreement": "They agree on its sign, and span 0.21 eV (8% of ωB97M-V's).", "of_which_eV": {"spin–orbit": 0.18}}, "adiabatic_electron_affinity": {"eV": {"ωB97M-V": 2.51, "PBE0-D3(BJ)": 2.36, "r²SCAN-D4": 2.27, "B2GP-PLYP-D3(BJ)": 2.38, "CCSD(T)": 2.54}, "agreement": "They agree on its sign, and span 0.27 eV (11% of ωB97M-V's).", "of_which_eV": {"zero-point": 0.02, "spin–orbit": -0.05}}, "anion's_vertical_detachment_energy": {"eV": {"ωB97M-V": 3.09, "PBE0-D3(BJ)": 3.0, "r²SCAN-D4": 2.9, "B2GP-PLYP-D3(BJ)": 2.99, "CCSD(T)": 3.09}, "agreement": "They agree on its sign, and span 0.19 eV (6% of ωB97M-V's).", "of_which_eV": {"spin–orbit": -0.05}}, "the_ion's_relaxation_from_the_neutral's_structure_in_ωB97M-V_eV": -0.16, "the_extra_electron's_orbital_in_the_relaxed_anion_in_ωB97M-V": {"percent_on": {"Re 5d": 47, "Cl 3p": 33, "Re 6s": 12, "beyond the free atoms' filled and partly filled shells": 6}, "rms_radius_Å": 1.9, "without_that_electron_it_is_a": "quintet"}}, "breaking": {"a_threshold_is": "The least energy that an electron has to bring, for two parts at rest in their lowest forms. An ion can appear later than that, since no barrier or rate of breaking is calculated, and attachment happens only at the molecule's resonances, which aren't calculated either. A negative threshold means that the step gives out energy. To break a bond into neutrals or an ion pair, an electron usually has to excite the molecule first, which can take several eV more than the energy given. Only the breaks that are listed were calculated, and another, such as one within a ligand or the loss of H2 or HX, may need less.", "breaks": [{"parts": [{"species": "ReCl2", "name": "rhenium dichloride", "spins": {"ReCl2": "sextet", "ReCl2⁺": "quintet", "ReCl2⁻": "quintet"}, "in_ωB97M-V_eV": {"adiabatic ionisation energy": 8.88, "adiabatic electron affinity": 2.44}}, {"species": "Cl", "name": "chlorine atom", "spins": {"Cl": "doublet", "Cl⁺": "triplet", "Cl⁻": "singlet"}, "in_ωB97M-V_eV": {"adiabatic ionisation energy": 12.99, "adiabatic electron affinity": 3.59}}], "thresholds": [{"bond dissociation energy at 0 K": "ReCl3 → ReCl2 + Cl", "eV": {"ωB97M-V": 3.33, "PBE0-D3(BJ)": 3.33, "r²SCAN-D4": 3.49, "B2GP-PLYP-D3(BJ)": 3.33, "CCSD(T)": 3.14}, "agreement": "They agree on its sign, and span 0.35 eV (11% of ωB97M-V's).", "of_which_eV": {"zero-point": -0.04, "spin–orbit": 0.05}}, {"dissociative ionisation": "e⁻ + ReCl3 → ReCl2⁺ + Cl + 2 e⁻", "eV": {"ωB97M-V": 12.2, "PBE0-D3(BJ)": 12.15, "r²SCAN-D4": 12.17, "B2GP-PLYP-D3(BJ)": 12.14, "CCSD(T)": 12.13}, "agreement": "They agree on its sign, and span 0.07 eV (1% of ωB97M-V's).", "of_which_eV": {"zero-point": -0.03, "spin–orbit": -0.02}, "dissociation_energy_of_ReCl3⁺_into_these_in_ωB97M-V_eV": 3.87}, {"dissociative ionisation": "e⁻ + ReCl3 → ReCl2 + Cl⁺ + 2 e⁻", "eV": {"ωB97M-V": 16.31, "PBE0-D3(BJ)": 16.3, "r²SCAN-D4": 16.52, "B2GP-PLYP-D3(BJ)": 16.22, "CCSD(T)": 16.04}, "agreement": "They agree on its sign, and span 0.48 eV (3% of ωB97M-V's).", "of_which_eV": {"zero-point": -0.04, "spin–orbit": 0.08}, "dissociation_energy_of_ReCl3⁺_into_these_in_ωB97M-V_eV": 7.98}, {"dissociative attachment": "e⁻ + ReCl3 → ReCl2⁻ + Cl", "eV": {"ωB97M-V": 0.89, "PBE0-D3(BJ)": 1.29, "r²SCAN-D4": 1.56, "B2GP-PLYP-D3(BJ)": 1.03, "CCSD(T)": 0.9}, "agreement": "They agree on its sign, and span 0.67 eV (75% of ωB97M-V's).", "of_which_eV": {"zero-point": -0.04, "spin–orbit": 0.04}, "dissociation_energy_of_ReCl3⁻_into_these_in_ωB97M-V_eV": 3.39}, {"dissociative attachment": "e⁻ + ReCl3 → ReCl2 + Cl⁻", "eV": {"ωB97M-V": -0.26, "PBE0-D3(BJ)": -0.19, "r²SCAN-D4": -0.08, "B2GP-PLYP-D3(BJ)": -0.17, "CCSD(T)": -0.38}, "agreement": "They agree on its sign, and span 0.30 eV (115% of ωB97M-V's).", "of_which_eV": {"zero-point": -0.04, "spin–orbit": 0.09}, "dissociation_energy_of_ReCl3⁻_into_these_in_ωB97M-V_eV": 2.25}, {"ion pair": "e⁻ + ReCl3 → ReCl2⁺ + Cl⁻ + e⁻", "eV": {"ωB97M-V": 8.62, "PBE0-D3(BJ)": 8.63, "r²SCAN-D4": 8.6, "B2GP-PLYP-D3(BJ)": 8.63, "CCSD(T)": 8.6}, "agreement": "They agree on its sign, and span 0.03 eV (0% of ωB97M-V's).", "of_which_eV": {"zero-point": -0.03, "spin–orbit": 0.02}}]}], "notes": ["In ωB97M-V the lowest dissociative ionisation here is e⁻ + ReCl3 → ReCl2⁺ + Cl + 2 e⁻, at 12.20 eV. It's the lowest in the other methods too.", "In ωB97M-V the lowest dissociative attachment here is e⁻ + ReCl3 → ReCl2 + Cl⁻, at -0.26 eV. It's the lowest in the other methods too."]}, "structures": [{"species": "ReCl3", "spin": "quintet", "⟨S²⟩_in_ωB97M-V": 6.02, "spins_relaxed": ["singlet", "triplet", "quintet"], "electronic_energies_of_other_low_spins_over_this_one_eV": {"triplet": {"ωB97M-V": 0.17, "PBE0-D3(BJ)": 0.28, "r²SCAN-D4": 0.18, "B2GP-PLYP-D3(BJ)": 0.1}}, "in_ωB97X-D3(BJ)": {"parts": [{"part": "Re", "count": 1, "Hirshfeld_charge_e": 0.47, "Hirshfeld_spin": 3.36}, {"part": "Cl", "count": 2, "distances_Å": {"Re–Cl": 2.246}, "Hirshfeld_charge_e": -0.15, "Hirshfeld_spin": 0.23}, {"part": "Cl", "count": 1, "distances_Å": {"Re–Cl": 2.255}, "Hirshfeld_charge_e": -0.16, "Hirshfeld_spin": 0.17}], "angles_degrees": {"Cl–Re–Cl": [95, 132]}, "zero_point_energy_eV": 0.091, "harmonic_wavenumbers_cm⁻¹": "40 80 133 390 408 418", "atoms_Å": "Re 0.000 0.000 0.000; Cl -1.042 1.210 -1.580; Cl -1.742 -0.023 1.418; Cl 2.071 -0.885 0.122"}}, {"species": "ReCl3⁺", "spin": "quartet", "⟨S²⟩_in_ωB97M-V": 3.77, "spins_relaxed": ["doublet", "quartet", "sextet"], "electronic_energies_of_other_low_spins_over_this_one_eV": {"doublet": {"ωB97M-V": 0.49, "PBE0-D3(BJ)": 0.57, "r²SCAN-D4": 0.41, "B2GP-PLYP-D3(BJ)": 0.53, "note": "This is a mixture of spins (⟨S²⟩ is 1.49 in ωB97M-V), so the pure doublet's gap may differ much."}}, "starts_relaxed": {"by the learned potential": 40, "by DFT": 15}, "in_ωB97X-D3(BJ)": {"parts": [{"part": "Re", "count": 1, "Hirshfeld_charge_e": 0.69, "Hirshfeld_spin": 2.52}, {"part": "Cl", "count": 3, "distances_Å": {"Re–Cl": 2.154}, "Hirshfeld_charge_e": 0.1, "Hirshfeld_spin": 0.16}], "angles_degrees": {"Cl–Re–Cl": [120]}, "zero_point_energy_eV": 0.11, "harmonic_wavenumbers_cm⁻¹": "70 116 117 473 500 500", "atoms_Å": "Re 0.000 0.000 0.000; Cl -0.534 1.130 -1.755; Cl -1.427 -0.254 1.594; Cl 1.961 -0.877 0.162"}}, {"species": "ReCl3⁻", "spin": "sextet", "⟨S²⟩_in_ωB97M-V": 8.76, "spins_relaxed": ["doublet", "quartet", "sextet"], "electronic_energies_of_other_low_spins_over_this_one_eV": {"quartet": {"ωB97M-V": 0.09, "PBE0-D3(BJ)": 0.2, "r²SCAN-D4": 0.11, "B2GP-PLYP-D3(BJ)": 0.05}}, "starts_relaxed": {"by the learned potential": 54, "by DFT": 22}, "in_ωB97X-D3(BJ)": {"parts": [{"part": "Re", "count": 1, "Hirshfeld_charge_e": 0.18, "Hirshfeld_spin": 4.35}, {"part": "Cl", "count": 2, "distances_Å": {"Re–Cl": 2.353}, "Hirshfeld_charge_e": -0.37, "Hirshfeld_spin": 0.2}, {"part": "Cl", "count": 1, "distances_Å": {"Re–Cl": 2.466}, "Hirshfeld_charge_e": -0.44, "Hirshfeld_spin": 0.25}], "angles_degrees": {"Cl–Re–Cl": [101, 102, 157]}, "zero_point_energy_eV": 0.07, "harmonic_wavenumbers_cm⁻¹": "70 71 86 261 318 330", "atoms_Å": "Re 0.000 0.000 0.000; Cl 2.261 0.288 0.583; Cl -1.130 0.594 2.110; Cl -1.830 -0.509 -1.389"}}], "notes_on_the_results": {"doubts": ["The quartet of ReCl3⁻ lies too close to its sextet to be sure of its spin.", "With the spin–orbit shift, which the relaxation lacks, the relaxed ReCl3⁻ is 0.07 eV higher than at the neutral's structure, so it may not be the lowest form."]}, "run_times": ["ωB97X-D3(BJ) relaxations of a neutral species, with its vibrations, and its single points in four functionals and with spin–orbit coupling, and its ions at that structure, its Hartree–Fock orbitals and its dipole in small fields, in PySCF, 3 runs (1 to 4 atoms): 20 to 946 s each on 4 vCPUs (AMD EPYC).", "CCSD(T) in a quadruple-zeta basis, in PySCF, 6 runs (4 atoms): 431 to 1,131 s each on 16 vCPUs (AMD EPYC).", "search over the ions' shapes, conformers and spins, with the learned potential OrbMol-v2, 2 runs (3 to 4 atoms): 25 to 29 s each on 4 vCPUs (AMD EPYC, Intel Xeon).", "ωB97X-D3(BJ) relaxations of a cation, with its vibrations, and its single points in four functionals and with spin–orbit coupling, in PySCF, 3 runs (1 to 4 atoms): 14 to 1,014 s each on 4 vCPUs (AMD EPYC).", "ωB97X-D3(BJ) relaxations of an anion, with its vibrations, and its single points in four functionals and with spin–orbit coupling, in PySCF, 3 runs (1 to 4 atoms): 13 to 1,437 s each on 4 vCPUs (AMD EPYC).", "CCSD(T) in a quadruple-zeta basis, in PySCF, 6 runs (3 atoms): 212 to 600 s each on 8 vCPUs (AMD EPYC).", "CCSD(T) in a quadruple-zeta basis, in PySCF, 3 runs (1 atoms): 6 to 10 s each on 4 vCPUs (AMD EPYC)."]}